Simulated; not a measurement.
{"formula": "Y4FeGa6Ge6", "space_group": "Im-3m", "property": "magnetic ground state among collinear orders", "method": {"name": "r²SCAN", "program": "dft", "known_error": "On metals of V to Ni other than oxides and halides in our tests, it told rightly whether a magnet has a net moment or is an antiferromagnet in 82 of 96, made strong magnets' net moments 14% too large on average, and gave moments to 13 of 22 that have no magnetic order. Its competing phases and elements may have used any of our builds. Put on one zero, their energies agreed within 0.13 meV per atom in nine of ten, but about one magnetic run in fifty ended in another state."}, "notes": ["The moments are spins alone, and a site's is that within a sphere whose radius is about 0.4 of its atom's shortest bond.", "r²SCAN puts the magnetic metals Cr, Fe and Co too low in energy beside many of their compounds, so one that has been made can seem unstable, most of all where that element is among its competing phases.", "Plain r²SCAN's moments in the antiferromagnetic metals that we tested were about right where the measured ones are large, but 1 to 2 μB too high where those are about 2 μB or less. Plain r²SCAN also gives moments, small or large, to many metals that have no magnetic order."], "caution": "Some of these results are doubtful; see the notes after them.", "structure": {"cell": {"a": 8.594}, "sites": [["Y", "8c", 0.25, 0.25, 0.25], ["Fe", "2a", 0, 0, 0], ["Ga", "12d", 0.25, 0, 0.5], ["Ge", "12e", 0.2916, 0, 0]], "relaxed_in": "r²SCAN", "starting_structure": "a calculated one from the Materials Project"}, "values": {"magnetic_order": "antiferromagnetic", "kind_of_order_is_decided_in_this_method": true, "net_moment_μB_per_formula_unit": 0.0, "site_moments_μB": {"Fe": [2.38, -2.38]}, "list_of_orders": [{"order": "the ground state's order (spins opposed in all of the Fe–Fe pairs at 7.44 Å)", "energy_meV_per_magnetic_atom": -142}, {"order": "spins opposed in half of the Fe–Fe pairs at 7.44 Å", "energy_meV_per_magnetic_atom": -36}, {"order": "parallel spins", "energy_meV_per_magnetic_atom": 0}, {"order": "no moments", "energy_meV_per_magnetic_atom": 160}]}, "ground_state": {"method": "r²SCAN", "program": "dft", "energy_above_hull_meV_per_atom": 79}, "notes_on_the_results": {"notes": ["By their coarse meshes of k-points, the list's energies can be several meV off.", "Spins are opposed in all of the Fe–Fe pairs at 7.44 Å and in none at 8.59 Å. The spins form alternating (100) layers, 4.3 Å apart. With its spins parallel, the net moment is 1.89 μB per formula unit, which counts the spin outside the spheres too.", "This is the lowest state found from four collinear starts. The list's distances and energies, per Fe, are from rougher runs with fewer k-points, on the structure relaxed from parallel spins. With the two compared states relaxed and with the full k-points, this state lies 125 meV per Fe below parallel spins."]}}